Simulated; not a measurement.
{"formula": "YZn3Si", "space_group": "I4mm", "property": "orbital make-up of the electronic states", "method": {"name": "r²SCAN, with Löwdin's projections of the states", "program": "our DFT code", "known_error": "In our tests on 61 crystals, our DFT code and VASP agreed within 0.05 eV on a centre and 1 point on a share nine times in ten, but another choice of orbitals often changes a share by 10 to 60% of itself, and typically moves a centre by 0.1 eV, or by 0.3 for an early metal's d and 0.7 for a metal's p."}, "notes": ["Our DFT code projects the states on free atoms' orbitals, made orthogonal by Löwdin's method, and our own script averages over energy, so counts and shares are approximate.", "A shell's centre is the mean energy of the middle 80% of its filled states, over all its element's atoms, and its marks are the means around their 10% and 90% points. Its count includes its share of the bonds, so a formally empty shell has one too.", "In our tests against measurement (in arXiv:1505.05245 and arXiv:2007.11150), r²SCAN put the d states of Zn and Cd 1.6 to 3.2 eV too high.", "Energies are from the Fermi level, and states are counted down to −17 eV. A shell may have gaps between its marks, so its centre is a mean and needn't be a level. Weight in a distant band can pull a mark far out, and the centre too.", "Densities of states are of both spins, and are converged to about 5%, except beside narrow peaks and in dips. Those at the Fermi level are averaged over about 0.1 eV, so beside a steep edge they take in its tail.", "The rest of the states lies in shells that aren't named, such as most elements' outer s, or in no orbital, as between the atoms. Most metals' empty p shells aren't projected on, so their neighbours' counts and shares take in part of that weight.", "The d shell of Y is wide enough to take in part of the neighbours' states, so its weight in the filled states and at the Fermi level can be too high."], "structure": {"cell": {"a": 4.011, "c": 10.675}, "sites": [["Y", "2a", 0, 0, 0], ["Zn", "2a", 0, 0, 0.3805], ["Zn", "4b", 0, 0.5, 0.2429], ["Si", "2a", 0, 0, 0.6014]], "relaxed_in": "r²SCAN", "starting_structure": "a guess, made by putting other elements into another crystal's structure, and relaxing or resizing it with learned potentials"}, "values": {"filled_shells": {"Y 4d": {"electrons_per_atom": 2.6, "centre_eV": -2.64, "lower_mark_eV": -7.5, "upper_mark_eV": -0.5}, "Zn 3d": {"electrons_per_atom": 9.9, "centre_eV": -7.87, "lower_mark_eV": -8.4, "upper_mark_eV": -7.3}, "Si 3p": {"electrons_per_atom": 3.8, "centre_eV": -3.49, "lower_mark_eV": -7.3, "upper_mark_eV": -1.4}}, "states_at_the_fermi_level_per_eV_per_atom": 0.18, "mean_states_per_eV_per_atom_in_ranges_from_the_fermi_level": {"−1.5 to 0 eV": 0.28, "−0.3 to 0 eV": 0.2, "0 to 0.3 eV": 0.2, "0 to 1.5 eV": 0.29}, "shares_at_the_fermi_level_percent": {"Y 4d": 53, "Si 3p": 8, "Zn 3d": 2, "the rest": 37}, "states_at_the_fermi_level_per_eV_per_atom_of_its_element": {"Y 4d": 0.47, "Zn 3d": 0.005, "Si 3p": 0.068}}, "ground_state": {"method": "r²SCAN", "program": "our DFT code", "energy_above_hull_meV_per_atom": 0, "magnetic_order": "none"}, "notes_on_the_results": {"notes": ["Within 1.5 eV of the Fermi level the density of states, per eV and atom and averaged over about 0.1 eV, is highest (0.46) at +1.40 eV. Within 1.5 eV of the Fermi level it is lowest (0.17) at +0.80 eV."]}, "run_times": {"this_property": ["Our DFT code, r²SCAN single point with density of states (5 atoms, 10×10×10 k-mesh, 18×18×18 k-mesh for the density of states): 17 s on 16 vCPUs (AMD EPYC)."]}}